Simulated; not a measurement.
{"formula": "C10H9FN2O4", "space_group": "P-1", "property": "spin–orbit splittings at the band edges", "method": {"name": "r²SCAN with spin–orbit coupling", "program": "dft", "known_error": "In our tests on 11 semiconductors with no atom heavier than tellurium, r²SCAN's split-off energies were typically 5% under the measured ones (in Carrier and Wei, arXiv:cond-mat/0403409), while its gaps are usually too narrow, and its spin splittings have had only one test against measurement (Sakano et al., arXiv:1205.3005)."}, "notes": ["The bands, and so the gap, were made self-consistent with spin–orbit coupling, with no atom moved.", "The crystal has an inversion, which with time reversal keeps every level twofold, so no band's spins are split.", "Coordinates of k are in the reciprocal axes of the conventional cell.", "The remaining notes are on the crystal's structure and ground state.", "In a crystal of molecules, the gap in r²SCAN+rVV10 was typically 35 to 45% narrower than by G₀W₀ in our tests."], "values": {"r²SCAN_gap_without_the_coupling_eV": 2.35, "r²SCAN_gap_with_the_coupling_eV": 2.35, "valence_top_at": "zone-boundary point k = (0.5, 0, 0.5)", "conduction_bottom_at": "near k = (0.42, 0.17, 0.42)", "valence_spin_splitting_meV": 0, "valence_spin_splitting_coefficient_α_eV_Å": 0, "conduction_spin_splitting_meV": 0, "conduction_spin_splitting_coefficient_α_eV_Å": 0}, "structure": {"cell": {"a": 6.577, "b": 7.153, "c": 10.717, "alpha": 72.59, "beta": 75.41, "gamma": 74.69}, "sites": [["C", "2i", 0.0033, 0.2428, 0.4372], ["C", "2i", 0.0028, 0.2735, 0.6554], ["C", "2i", 0.033, 0.7662, 0.7834], ["C", "2i", 0.093, 0.2196, 0.0797], ["C", "2i", 0.1144, 0.2329, 0.5361], ["C", "2i", 0.2213, 0.6799, 0.316], ["C", "2i", 0.2229, 0.7167, 0.5325], ["C", "2i", 0.3272, 0.1647, 0.273], ["C", "2i", 0.3306, 0.6812, 0.4112], ["C", "2i", 0.4179, 0.1011, 0.1444], ["H", "2i", 0.0106, 0.8046, 0.9765], ["H", "2i", 0.1317, 0.8794, 0.7429], ["H", "2i", 0.1405, 0.6195, 0.7917], ["H", "2i", 0.1522, 0.3567, 0.0252], ["H", "2i", 0.287, 0.1932, 0.521], ["H", "2i", 0.3166, 0.716, 0.6021], ["H", "2i", 0.4559, 0.0318, 0.8354], ["H", "2i", 0.4932, 0.2219, 0.0739], ["H", "2i", 0.5041, 0.6507, 0.3879], ["O", "2i", 0.2498, 0.5953, 0.1208], ["O", "2i", 0.2696, 0.0545, 0.0898], ["O", "2i", 0.4537, 0.1735, 0.3365], ["O", "2i", 0.462, 0.3767, 0.8294], ["N", "2i", 0.1065, 0.2101, 0.312], ["N", "2i", 0.3434, 0.6306, 0.1943], ["F", "2i", 0.119, 0.2614, 0.7445]], "relaxed_in": "r²SCAN+rVV10", "starting_structure": "a measured one from the Crystallography Open Database"}, "ground_state": {"method": "r²SCAN+rVV10", "program": "dft", "energy_above_hull_meV_per_atom": 400, "magnetic_order": "none"}, "notes_on_the_results": {"notes": ["Without the coupling, neither edge is a threefold level that lies clear of the other bands, so no split-off energy is given.", "The remaining notes are on the crystal's structure and ground state.", "Its volume ends 5% smaller than in the measured structure from which it began. The calculation leaves out thermal and zero-point expansion."]}, "run_times": {"this_property": ["r²SCAN single point, 2 runs (52 atoms): 7 s (24 k-points) and 17 s (90 k-points) on 16 vCPUs (AMD EPYC).", "r²SCAN single point with band energies, 3 runs (52 atoms, 24 k-points): from 7 s (bands at 15 k-points) to 26 s (bands at 118 k-points) on 16 vCPUs, summing to 42 s.", "r²SCAN+SOC single point with band energies (52 atoms, 24 k-points, with a search for the band edges over many further k-points): 20 s on 16 vCPUs (AMD EPYC).", "Together these used 23 vCPU-minutes."]}}